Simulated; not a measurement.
{"formula": "K3CrO4", "space_group": "Fmm2", "property": "electric field gradients and quadrupole couplings", "method": {"name": "r²SCAN+U (U = 1 eV on Cr)", "program": "dft", "known_error": "In our tests on 74 crystals, none a known magnet or with a U, 83 quadrupole couplings lay typically 10% from the measured ones, but small ones can be far off, and in four salts with nearly degenerate d orbitals Fe's Mössbauer splittings were mostly 1.6 to 3 times too large."}, "notes": ["The gradients are for atoms at rest. Vzz is the tensor's principal value of largest size. A coupling is the size of eQVzz/h, for the isotope's tabulated quadrupole moment Q (Stone, IAEA, INDC(NDS)-0833, 2021). A site's number counts its element's sites in the structure's order.", "The gradients are those of the magnetic state, whose order, uneven filling of the orbitals or slight distortion can give a site a gradient or an asymmetry that the structure's symmetry forbids. Where it makes a site's atoms differ, the largest is given. An NQR line leaves out the hyperfine field of that order, which would split it.", "The remaining notes are on the crystal's structure and ground state.", "r²SCAN+U can choose the wrong magnetic order, or give one to a crystal that really has none."], "caution": "Some of these results are doubtful; see the notes after them.", "structure": {"cell": {"a": 8.024, "b": 10.095, "c": 6.81}, "sites": [["K", "4a", 0, 0, 0], ["K", "8b", 0.25, 0.25, 0.156], ["Cr", "4a", 0, 0, 0.4997], ["O", "8c", 0, 0.1479, 0.3751], ["O", "8d", 0.1714, 0, 0.6464]], "relaxed_in": "r²SCAN+U (U = 1 eV on Cr)", "starting_structure": "a calculated one from the Materials Project"}, "values": {"sites": {"K1": {"Vzz_1e21_V_per_m2": 5.28, "asymmetry": 0.27, "Vzz_axis": "along b", "isotope": "39K", "quadrupole_coupling_size_MHz": 7.7, "highest_NQR_line_MHz": 3.9}, "K2": {"Vzz_1e21_V_per_m2": -3.97, "asymmetry": 0.79, "Vzz_axis": "towards a neighbouring O", "isotope": "39K", "quadrupole_coupling_size_MHz": 5.79, "highest_NQR_line_MHz": 3.18}, "Cr": {"Vzz_1e21_V_per_m2": -7.66, "asymmetry": 0.16, "isotope": "53Cr", "quadrupole_coupling_size_MHz": 27.8, "highest_NQR_line_MHz": 14.0}, "O1": {"Vzz_1e21_V_per_m2": 3.67, "asymmetry": 0.74, "isotope": "17O", "quadrupole_coupling_size_MHz": 2.27, "highest_NQR_line_MHz": 0.627}, "O2": {"Vzz_1e21_V_per_m2": -4.45, "asymmetry": 0.95, "isotope": "17O", "quadrupole_coupling_size_MHz": 2.76, "highest_NQR_line_MHz": 0.736}}}, "ground_state": {"method": "r²SCAN+U", "program": "dft", "energy_above_hull_meV_per_atom": 43, "magnetic_order": "antiferromagnetic", "kind_of_order_is_decided_in_this_method": false}, "notes_on_the_results": {"notes": ["Where the asymmetry is near 1, Vzz's sign and axis say little.", "The remaining notes are on the crystal's structure and ground state.", "The crystal's relaxation began in space group I-42m with 8 atoms in the primitive cell, and didn't keep that symmetry.", "The crystal lies 43 meV per atom above another structure of this formula, one from Alexandria in space group Pnma.", "The magnetic order is undecided, since the lowest states are too close to rank with confidence.", "The pattern of the opposed spins is in doubt, since the order that was lowest in rougher runs seems to lack a change of structure by which the ground state gained. The gap depends on the order: in r²SCAN+U and on the same k-points, another state, with a net moment of 1.0 μB per formula unit, has a gap that is 0.24 eV narrower.", "The electrons with a U may settle in several states, and this is the lowest that a search found in this cell.", "In our tests on oxides of tetravalent or pentavalent Cr, so narrow a gap in r²SCAN with a U was typically a quarter of HSE06's. So it may be several times too narrow, though the only one that we could set against measurement was too wide."]}, "run_times": {"this_property": ["r²SCAN+U single point with electric field gradients (16 atoms, 144 k-points, spin-polarised): 30 s on 16 vCPUs (AMD EPYC)."]}}